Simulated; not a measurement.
{"material": "amorphous Ti₀.₈Ga₀.₂O₁.₉ on GaN", "family": "amorphous insulators on GaN and silicon carbide", "design": {"channel": "GaN", "host": "Ti", "guest": "Ga", "share": 0.2, "nitrogen": 0}, "what": "one periodic stack of amorphous Ti₀.₈Ga₀.₂O₁.₉ and GaN(0001), with two interfaces", "formula": "Ga128Ti32H18N120O85", "method": "Quenched from the melt with the learned potential PET-MAD, and partly relaxed in r²SCAN with the channel's inner planes held. The barriers use this stack's line-up, HSE06 edges for the channel, and dielectric-dependent PBE0 edges for the vibrating glass. The channel is two mirrored halves, whose backs are capped with hydrogen and face each other across a gap.", "check_against_measurements": {"summary": "Barriers for holes were compared with 18 photoemission values from three groups, mostly of simple oxides on GaN. A change of insulator within one group's values was 0.63 eV off, against 1.03 eV for predicting no change, but among the metal oxides alone it was hardly better than predicting no change. Barriers for electrons failed the same check (1.6 eV off, no better than no change), and oxynitrides, the interface's own dipole and the other properties are unchecked.", "properties": {"barrier for holes": {"bar": "missed, with an error in a change of 0.63 eV, where 0.5 was allowed and predicting no change gives 1.03", "least_change_taken_as_resolved": "0.65 eV"}}, "failed": {"barrier for electrons": "an error in a change of 1.63 eV, against a bar of 0.50 and 1.60 for predicting no change"}}, "known_limit": "Against 12 measured cases on GaN and SiC, ten of this method's conduction edges were within about 0.8 eV, as often high as low. MgO's was about 3 eV too low, and that of an oxide of Al and Ti 1.5 eV too high. So a change in the barrier for electrons between insulators was no better than predicting none.", "caveats": ["By our own rule, a cell is partly crystallised if its cations' strongest Bragg peak is over half a perfect crystal's. Glassy ones have 0.15 to 0.4 of it, and some lie between.", "The hybrid's gaps of these glasses can miss those of real films by about 2 eV either way. Silica's is 9.9 eV against a measured 8.9 (Afanas'ev and Stesmans, 2000), and MgO's barriers on GaN are 2.3 eV for holes and 0.1 for electrons, against a measured 1.2 and 2.8 (Supardan and colleagues, 2019)."], "against_photoemission": "This very pair wasn't compared. In the check's TiO₂ on GaN, the insulator's conduction edge over the channel's valence edge is 0.53 eV above one group's measured value, and the barrier for holes is 0.34 eV above one group's measured value. This design may miss by another amount.", "quench_ps": 13.8, "partly_crystallised": false, "strongest_bragg_peak_of_the_cations": 0.216, "barriers_ev": {"electrons": 0.702, "holes": 0.979}, "r2scan_gap_at_one_k_point_ev": 1.91, "largest_force_left_ev_angstrom": 0.087, "structure_from_learned_potential": {"lattice_angstrom": [[9.567, 5.524, 0.0], [-9.567, 5.524, 0.0], [0.0, 0.0, 45.978]], "sites_fractional": [["Ga", 0.9978, 0.5019, 0.6095], ["Ga", 0.161, 0.8332, 0.6093], ["Ga", 0.9958, 0.0028, 0.6102], ["Ga", 0.1644, 0.3323, 0.6103], ["Ga", 0.3314, 0.668, 0.6103], ["Ga", 0.3294, 0.1656, 0.607], ["Ga", 0.499, 0.5013, 0.6083], ["Ga", 0.6679, 0.8375, 0.6106], ["Ga", 0.4927, 0.0006, 0.6103], ["Ga", 0.6633, 0.334, 0.6102], ["Ga", 0.8321, 0.6684, 0.6115], ["Ga", 0.8256, 0.1645, 0.6076], ["N", 0.1653, 0.6673, 0.596], ["N", 0.3262, 0.998, 0.5947], ["N", 0.1624, 0.1667, 0.5956], ["N", 0.3314, 0.5008, 0.5966], ["N", 0.4999, 0.8354, 0.5973], ["N", 0.499, 0.3352, 0.5953], ["N", 0.6659, 0.6693, 0.5967], ["N", 0.8298, 0.9996, 0.5947], ["N", 0.6586, 0.1673, 0.5958], ["N", 0.8294, 0.5009, 0.5966], ["N", 0.9947, 0.8348, 0.5966], ["N", 0.9968, 0.3336, 0.5969], ["Ga", 0.1668, 0.667, 0.5537], ["Ga", 0.3325, 0.9993, 0.553], ["Ga", 0.1655, 0.1664, 0.5534], ["Ga", 0.333, 0.5002, 0.5538], ["Ga", 0.5005, 0.8338, 0.5543], ["Ga", 0.5006, 0.3338, 0.5532], ["Ga", 0.6674, 0.6677, 0.554], ["Ga", 0.8329, 0.9993, 0.5532], ["Ga", 0.6649, 0.1667, 0.5535], ["Ga", 0.8325, 0.5003, 0.554], ["Ga", 0.9992, 0.8336, 0.554], ["Ga", 1.0, 0.3336, 0.5539], ["N", 0.0, 0.5, 0.5398], ["N", 0.1667, 0.8333, 0.5398], ["N", 0.0, 0.0, 0.5398], ["N", 0.1667, 0.3333, 0.5398], ["N", 0.3333, 0.6667, 0.5398], ["N", 0.3333, 0.1667, 0.5398], ["N", 0.5, 0.5, 0.5398], ["N", 0.6667, 0.8333, 0.5398], ["N", 0.5, 0.0, 0.5398], ["N", 0.6667, 0.3333, 0.5398], ["N", 0.8333, 0.6667, 0.5398], ["N", 0.8333, 0.1667, 0.5398], ["Ga", 0.0, 0.5, 0.4973], ["Ga", 0.1667, 0.8333, 0.4973], ["Ga", 0.0, 0.0, 0.4973], ["Ga", 0.1667, 0.3333, 0.4973], ["Ga", 0.3333, 0.6667, 0.4973], ["Ga", 0.3333, 0.1667, 0.4973], ["Ga", 0.5, 0.5, 0.4973], ["Ga", 0.6667, 0.8333, 0.4973], ["Ga", 0.5, 0.0, 0.4973], ["Ga", 0.6667, 0.3333, 0.4973], ["Ga", 0.8333, 0.6667, 0.4973], ["Ga", 0.8333, 0.1667, 0.4973], ["N", 0.1667, 0.6667, 0.4833], ["N", 0.3333, 1.0, 0.4833], ["N", 0.1667, 0.1667, 0.4833], ["N", 0.3333, 0.5, 0.4833], ["N", 0.5, 0.8333, 0.4833], ["N", 0.5, 0.3333, 0.4833], ["N", 0.6667, 0.6667, 0.4833], ["N", 0.8333, 1.0, 0.4833], ["N", 0.6667, 0.1667, 0.4833], ["N", 0.8333, 0.5, 0.4833], ["N", 0.0, 0.8333, 0.4833], ["N", 1.0, 0.3333, 0.4833], ["Ga", 0.1667, 0.6667, 0.4408], ["Ga", 0.3333, 1.0, 0.4408], ["Ga", 0.1667, 0.1667, 0.4408], ["Ga", 0.3333, 0.5, 0.4408], ["Ga", 0.5, 0.8333, 0.4408], ["Ga", 0.5, 0.3333, 0.4408], ["Ga", 0.6667, 0.6667, 0.4408], ["Ga", 0.8333, 1.0, 0.4408], ["Ga", 0.6667, 0.1667, 0.4408], ["Ga", 0.8333, 0.5, 0.4408], ["Ga", 0.0, 0.8333, 0.4408], ["Ga", 1.0, 0.3333, 0.4408], ["N", 0.0, 0.5, 0.4269], ["N", 0.1667, 0.8333, 0.4269], ["N", 0.0, 0.0, 0.4269], ["N", 0.1667, 0.3333, 0.4269], ["N", 0.3333, 0.6667, 0.4269], ["N", 0.3333, 0.1667, 0.4269], ["N", 0.5, 0.5, 0.4269], ["N", 0.6667, 0.8333, 0.4269], ["N", 0.5, 0.0, 0.4269], ["N", 0.6667, 0.3333, 0.4269], ["N", 0.8333, 0.6667, 0.4269], ["N", 0.8333, 0.1667, 0.4269], ["Ga", 0.0, 0.5, 0.3843], ["Ga", 0.1667, 0.8333, 0.3843], ["Ga", 0.0, 0.0, 0.3843], ["Ga", 0.1667, 0.3333, 0.3843], ["Ga", 0.3333, 0.6667, 0.3843], ["Ga", 0.3333, 0.1667, 0.3843], ["Ga", 0.5, 0.5, 0.3843], ["Ga", 0.6667, 0.8333, 0.3843], ["Ga", 0.5, 0.0, 0.3843], ["Ga", 0.6667, 0.3333, 0.3843], ["Ga", 0.8333, 0.6667, 0.3843], ["Ga", 0.8333, 0.1667, 0.3843], ["N", 0.1667, 0.6667, 0.3704], ["N", 0.3333, 1.0, 0.3704], ["N", 0.1667, 0.1667, 0.3704], ["N", 0.3333, 0.5, 0.3704], ["N", 0.5, 0.8333, 0.3704], ["N", 0.5, 0.3333, 0.3704], ["N", 0.6667, 0.6667, 0.3704], ["N", 0.8333, 1.0, 0.3704], ["N", 0.6667, 0.1667, 0.3704], ["N", 0.8333, 0.5, 0.3704], ["N", 0.0, 0.8333, 0.3704], ["N", 1.0, 0.3333, 0.3704], ["H", 0.3333, 1.0, 0.3482], ["H", 0.1667, 0.1667, 0.3482], ["H", 0.3333, 0.5, 0.3482], ["H", 0.5, 0.8333, 0.3482], ["H", 0.6667, 0.6667, 0.3482], ["H", 0.6667, 0.1667, 0.3482], ["H", 0.8333, 0.5, 0.3482], ["H", 0.0, 0.8333, 0.3482], ["H", 1.0, 0.3333, 0.3482], ["Ga", 0.003, 0.5066, 0.0003], ["Ga", 0.1678, 0.836, 0.0024], ["Ga", 0.9986, 0.9999, 0.9979], ["Ga", 0.1639, 0.3337, 0.0015], ["Ga", 0.3336, 0.6681, 0.0026], ["Ga", 0.3314, 0.1703, 0.9998], ["Ga", 0.4973, 0.5013, 0.0007], ["Ga", 0.6655, 0.8315, 0.9979], ["Ga", 0.504, 0.0, 0.0002], ["Ga", 0.6628, 0.3353, 0.9978], ["Ga", 0.8354, 0.6688, 0.9995], ["Ga", 0.8345, 0.1772, 0.9989], ["N", 0.1677, 0.6699, 0.0157], ["N", 0.3375, 0.0046, 0.0132], ["N", 0.1612, 0.1651, 0.0141], ["N", 0.3315, 0.4997, 0.0152], ["N", 0.5025, 0.8324, 0.0146], ["N", 0.4982, 0.3356, 0.0138], ["N", 0.6677, 0.666, 0.0138], ["N", 0.832, 0.0047, 0.0112], ["N", 0.6672, 0.1721, 0.0136], ["N", 0.8318, 0.4999, 0.0129], ["N", 0.0, 0.8367, 0.0144], ["N", 0.999, 0.3376, 0.0143], ["Ga", 0.1665, 0.6666, 0.0573], ["Ga", 0.3346, 0.0012, 0.0562], ["Ga", 0.1656, 0.1658, 0.0563], ["Ga", 0.3334, 0.4997, 0.0571], ["Ga", 0.5011, 0.8333, 0.0566], ["Ga", 0.5003, 0.3337, 0.0561], ["Ga", 0.667, 0.6667, 0.0561], ["Ga", 0.8333, 0.0007, 0.0551], ["Ga", 0.6672, 0.1681, 0.056], ["Ga", 0.8326, 0.4996, 0.0557], ["Ga", 0.9995, 0.834, 0.0565], ["Ga", 0.9996, 0.3337, 0.0565], ["N", 0.0, 0.5, 0.0704], ["N", 0.1667, 0.8333, 0.0704], ["N", 0.0, 0.0, 0.0704], ["N", 0.1667, 0.3333, 0.0704], ["N", 0.3333, 0.6667, 0.0704], ["N", 0.3333, 0.1667, 0.0704], ["N", 0.5, 0.5, 0.0704], ["N", 0.6667, 0.8333, 0.0704], ["N", 0.5, 0.0, 0.0704], ["N", 0.6667, 0.3333, 0.0704], ["N", 0.8333, 0.6667, 0.0704], ["N", 0.8333, 0.1667, 0.0704], ["Ga", 0.0, 0.5, 0.113], ["Ga", 0.1667, 0.8333, 0.113], ["Ga", 0.0, 0.0, 0.113], ["Ga", 0.1667, 0.3333, 0.113], ["Ga", 0.3333, 0.6667, 0.113], ["Ga", 0.3333, 0.1667, 0.113], ["Ga", 0.5, 0.5, 0.113], ["Ga", 0.6667, 0.8333, 0.113], ["Ga", 0.5, 0.0, 0.113], ["Ga", 0.6667, 0.3333, 0.113], ["Ga", 0.8333, 0.6667, 0.113], ["Ga", 0.8333, 0.1667, 0.113], ["N", 0.1667, 0.6667, 0.1269], ["N", 0.3333, 1.0, 0.1269], ["N", 0.1667, 0.1667, 0.1269], ["N", 0.3333, 0.5, 0.1269], ["N", 0.5, 0.8333, 0.1269], ["N", 0.5, 0.3333, 0.1269], ["N", 0.6667, 0.6667, 0.1269], ["N", 0.8333, 1.0, 0.1269], ["N", 0.6667, 0.1667, 0.1269], ["N", 0.8333, 0.5, 0.1269], ["N", 0.0, 0.8333, 0.1269], ["N", 1.0, 0.3333, 0.1269], ["Ga", 0.1667, 0.6667, 0.1695], ["Ga", 0.3333, 1.0, 0.1695], ["Ga", 0.1667, 0.1667, 0.1695], ["Ga", 0.3333, 0.5, 0.1695], ["Ga", 0.5, 0.8333, 0.1695], ["Ga", 0.5, 0.3333, 0.1695], ["Ga", 0.6667, 0.6667, 0.1695], ["Ga", 0.8333, 1.0, 0.1695], ["Ga", 0.6667, 0.1667, 0.1695], ["Ga", 0.8333, 0.5, 0.1695], ["Ga", 0.0, 0.8333, 0.1695], ["Ga", 1.0, 0.3333, 0.1695], ["N", 0.0, 0.5, 0.1834], ["N", 0.1667, 0.8333, 0.1834], ["N", 0.0, 0.0, 0.1834], ["N", 0.1667, 0.3333, 0.1834], ["N", 0.3333, 0.6667, 0.1834], ["N", 0.3333, 0.1667, 0.1834], ["N", 0.5, 0.5, 0.1834], ["N", 0.6667, 0.8333, 0.1834], ["N", 0.5, 0.0, 0.1834], ["N", 0.6667, 0.3333, 0.1834], ["N", 0.8333, 0.6667, 0.1834], ["N", 0.8333, 0.1667, 0.1834], ["Ga", 0.0, 0.5, 0.2259], ["Ga", 0.1667, 0.8333, 0.2259], ["Ga", 0.0, 0.0, 0.2259], ["Ga", 0.1667, 0.3333, 0.2259], ["Ga", 0.3333, 0.6667, 0.2259], ["Ga", 0.3333, 0.1667, 0.2259], ["Ga", 0.5, 0.5, 0.2259], ["Ga", 0.6667, 0.8333, 0.2259], ["Ga", 0.5, 0.0, 0.2259], ["Ga", 0.6667, 0.3333, 0.2259], ["Ga", 0.8333, 0.6667, 0.2259], ["Ga", 0.8333, 0.1667, 0.2259], ["N", 0.1667, 0.6667, 0.2399], ["N", 0.3333, 1.0, 0.2399], ["N", 0.1667, 0.1667, 0.2399], ["N", 0.3333, 0.5, 0.2399], ["N", 0.5, 0.8333, 0.2399], ["N", 0.5, 0.3333, 0.2399], ["N", 0.6667, 0.6667, 0.2399], ["N", 0.8333, 1.0, 0.2399], ["N", 0.6667, 0.1667, 0.2399], ["N", 0.8333, 0.5, 0.2399], ["N", 0.0, 0.8333, 0.2399], ["N", 1.0, 0.3333, 0.2399], ["H", 0.3333, 1.0, 0.2621], ["H", 0.1667, 0.1667, 0.2621], ["H", 0.3333, 0.5, 0.2621], ["H", 0.5, 0.8333, 0.2621], ["H", 0.6667, 0.6667, 0.2621], ["H", 0.6667, 0.1667, 0.2621], ["H", 0.8333, 0.5, 0.2621], ["H", 0.0, 0.8333, 0.2621], ["H", 1.0, 0.3333, 0.2621], ["O", 0.9554, 0.21, 0.6907], ["O", 0.4331, 0.9836, 0.6478], ["O", 0.4787, 0.2482, 0.7731], ["O", 0.261, 0.0031, 0.6962], ["O", 0.2825, 0.1613, 0.7405], ["Ti", 0.7172, 0.3301, 0.6876], ["O", 0.7576, 0.9729, 0.7091], ["O", 0.6453, 0.3292, 0.6514], ["O", 0.1211, 0.2193, 0.8528], ["O", 0.16, 0.3548, 0.9618], ["O", 0.9877, 0.7905, 0.7158], ["Ga", 0.7702, 0.4839, 0.8507], ["O", 0.6958, 0.8338, 0.6519], ["O", 0.0941, 0.1472, 0.9076], ["Ti", 0.5622, 0.6532, 0.7329], ["O", 0.617, 0.0358, 0.7551], ["Ti", 0.2992, 0.8921, 0.6737], ["Ti", 0.6829, 0.0833, 0.9368], ["Ti", 0.6012, 0.6497, 0.9343], ["O", 0.3393, 0.3239, 0.6966], ["Ti", 0.1552, 0.3053, 0.6873], ["O", 0.6178, 0.151, 0.9097], ["O", 0.447, 0.2506, 0.9091], ["O", 0.9739, 0.2943, 0.8977], ["O", 0.9752, 0.0278, 0.6492], ["O", 0.8253, 0.6655, 0.8565], ["O", 0.3056, 0.0156, 0.8112], ["O", 0.2097, 0.4766, 0.7011], ["Ti", 0.2203, 0.8786, 0.8897], ["Ti", 0.6676, 0.6695, 0.6697], ["O", 0.0699, 0.1003, 0.7129], ["O", 0.8972, 0.1444, 0.8136], ["Ti", 0.3543, 0.68, 0.8835], ["Ti", 0.0449, 0.1258, 0.8205], ["O", 0.4607, 0.6465, 0.912], ["O", 0.6713, 0.1588, 0.7012], ["Ti", 0.9587, 0.3868, 0.9312], ["O", 0.3945, 0.9999, 0.8648], ["O", 0.3308, 0.6692, 0.6503], ["Ga", 0.5729, 0.1526, 0.8715], ["O", 0.8571, 0.5043, 0.6993], ["O", 0.8257, 0.6676, 0.6526], ["O", 0.7971, 0.3143, 0.7891], ["Ti", 0.6362, 0.3635, 0.9201], ["Ti", 0.4559, 0.3251, 0.6685], ["O", 0.8697, 0.6845, 0.9599], ["O", 0.6914, 0.1232, 0.8458], ["O", 0.6866, 0.8611, 0.8034], ["O", 0.9181, 0.9969, 0.7617], ["O", 0.6405, 0.3416, 0.8717], ["Ti", 0.6636, 0.9326, 0.8424], ["Ti", 0.3276, 0.6548, 0.6883], ["Ga", 0.9302, 0.0139, 0.9233], ["Ti", 0.5975, 0.9856, 0.7178], ["O", 0.0308, 0.5315, 0.9605], ["Ti", 0.8433, 0.8543, 0.7862], ["O", 0.1866, 0.1789, 0.7936], ["O", 0.0021, 0.5801, 0.7545], ["O", 0.9991, 0.9743, 0.9576], ["Ga", 0.0907, 0.7428, 0.7766], ["O", 0.9591, 0.9266, 0.8193], ["O", 0.4479, 0.4758, 0.7457], ["Ga", 0.5634, 0.8858, 0.7794], ["O", 0.4703, 0.5174, 0.9604], ["O", 0.2303, 0.7305, 0.8592], ["Ga", 0.9829, 0.4177, 0.771], ["O", 0.2112, 0.9909, 0.9163], ["O", 0.1629, 0.8198, 0.9623], ["O", 0.7746, 0.1192, 0.6457], ["Ga", 0.1195, 0.5585, 0.8361], ["Ti", 0.1383, 0.3206, 0.886], ["Ti", 0.1944, 0.6921, 0.9399], ["O", 0.9738, 0.2786, 0.7474], ["O", 0.7625, 0.9986, 0.9188], ["Ti", 0.9199, 0.8411, 0.8644], ["O", 0.5509, 0.9852, 0.9629], ["Ti", 0.3245, 0.8831, 0.8302], ["O", 0.1739, 0.7245, 0.8084], ["O", 0.1819, 0.9236, 0.7598], ["O", 0.7224, 0.7193, 0.7557], ["Ti", 0.445, 0.3193, 0.735], ["O", 0.8359, 0.4194, 0.9167], ["O", 0.134, 0.8168, 0.6493], ["O", 0.5024, 0.6604, 0.6942], ["O", 0.6598, 0.54, 0.9171], ["O", 0.9848, 0.5202, 0.649], ["O", 0.2953, 0.3741, 0.911], ["O", 0.5557, 0.3165, 0.7029], ["O", 0.5269, 0.5039, 0.6497], ["Ti", 0.6662, 0.3686, 0.7839], ["O", 0.6838, 0.4657, 0.8144], ["Ti", 0.2972, 0.489, 0.941], ["O", 0.1721, 0.7003, 0.6914], ["Ti", 0.9275, 0.1173, 0.7311], ["O", 0.7996, 0.9249, 0.8596], ["O", 0.1715, 0.5276, 0.9176], ["Ti", 0.8413, 0.6446, 0.739], ["O", 0.9102, 0.8478, 0.9061], ["O", 0.7022, 0.4618, 0.7495], ["O", 0.3202, 0.6613, 0.9623], ["O", 0.9198, 0.4495, 0.8455], ["O", 0.3072, 0.191, 0.9616], ["Ga", 0.86, 0.2796, 0.8258], ["Ti", 0.0062, 0.8113, 0.9387], ["O", 0.2293, 0.5068, 0.8624], ["Ti", 0.9993, 0.645, 0.6744], ["O", 0.3427, 0.1885, 0.6465], ["Ti", 0.8436, 0.0416, 0.6686], ["O", 0.6794, 0.7916, 0.9596], ["O", 0.474, 0.8955, 0.8116], ["O", 0.3294, 0.8001, 0.9103], ["O", 0.5023, 0.7652, 0.7482], ["O", 0.1773, 0.3345, 0.6499], ["O", 0.5093, 0.8003, 0.8622], ["O", 0.6343, 0.3296, 0.9585], ["O", 0.1041, 0.8873, 0.8621], ["O", 0.8439, 0.224, 0.9578], ["Ti", 0.2874, 0.1059, 0.781], ["O", 0.9183, 0.7341, 0.7765], ["Ti", 0.1335, 0.9756, 0.7229], ["Ti", 0.2785, 0.1848, 0.9242], ["O", 0.4275, 0.8618, 0.6994], ["O", 0.0706, 0.7218, 0.9123], ["O", 0.0708, 0.4291, 0.8055], ["O", 0.7092, 0.6417, 0.7063]]}, "structure_after_r2scan": {"lattice_angstrom": [[9.567, 5.524, 0.0], [-9.567, 5.524, 0.0], [0.0, 0.0, 45.978]], "sites_fractional": [["Ga", 0.9994, 0.5005, 0.611], ["Ga", 0.163, 0.8313, 0.6093], ["Ga", 0.9995, 0.0017, 0.6101], ["Ga", 0.1664, 0.3335, 0.6095], ["Ga", 0.3343, 0.6677, 0.6108], ["Ga", 0.3321, 0.1651, 0.6069], ["Ga", 0.5016, 0.5002, 0.6088], ["Ga", 0.6704, 0.8359, 0.6112], ["Ga", 0.4963, 0.9997, 0.6098], ["Ga", 0.6657, 0.3333, 0.6103], ["Ga", 0.8343, 0.6672, 0.6118], ["Ga", 0.8297, 0.1646, 0.6086], ["N", 0.167, 0.6652, 0.5964], ["N", 0.3285, 0.9966, 0.595], ["N", 0.1649, 0.1671, 0.5956], ["N", 0.3352, 0.5017, 0.5966], ["N", 0.5028, 0.8341, 0.5972], ["N", 0.5016, 0.3348, 0.5952], ["N", 0.6683, 0.6683, 0.5969], ["N", 0.8324, 0.9992, 0.5953], ["N", 0.663, 0.1667, 0.5962], ["N", 0.8324, 0.5006, 0.5969], ["N", 0.9972, 0.8334, 0.5966], ["N", 0.9982, 0.3338, 0.5967], ["Ga", 0.1668, 0.6663, 0.554], ["Ga", 0.3326, 0.999, 0.5531], ["Ga", 0.1658, 0.1665, 0.5534], ["Ga", 0.3337, 0.5006, 0.5539], ["Ga", 0.5009, 0.8334, 0.5543], ["Ga", 0.501, 0.334, 0.5532], ["Ga", 0.6677, 0.6676, 0.5541], ["Ga", 0.833, 0.9993, 0.5535], ["Ga", 0.6658, 0.1668, 0.5537], ["Ga", 0.8332, 0.5004, 0.5542], ["Ga", 0.9993, 0.8333, 0.5541], ["Ga", 0.9998, 0.3338, 0.554], ["N", 0.0, 0.5, 0.5398], ["N", 0.1667, 0.8333, 0.5398], ["N", 0.0, 0.0, 0.5398], ["N", 0.1667, 0.3333, 0.5398], ["N", 0.3333, 0.6667, 0.5398], ["N", 0.3333, 0.1667, 0.5398], ["N", 0.5, 0.5, 0.5398], ["N", 0.6667, 0.8333, 0.5398], ["N", 0.5, 0.0, 0.5398], ["N", 0.6667, 0.3333, 0.5398], ["N", 0.8333, 0.6667, 0.5398], ["N", 0.8333, 0.1667, 0.5398], ["Ga", 0.0, 0.5, 0.4973], ["Ga", 0.1667, 0.8333, 0.4973], ["Ga", 0.0, 0.0, 0.4973], ["Ga", 0.1667, 0.3333, 0.4973], ["Ga", 0.3333, 0.6667, 0.4973], ["Ga", 0.3333, 0.1667, 0.4973], ["Ga", 0.5, 0.5, 0.4973], ["Ga", 0.6667, 0.8333, 0.4973], ["Ga", 0.5, 0.0, 0.4973], ["Ga", 0.6667, 0.3333, 0.4973], ["Ga", 0.8333, 0.6667, 0.4973], ["Ga", 0.8333, 0.1667, 0.4973], ["N", 0.1667, 0.6667, 0.4833], ["N", 0.3333, 1.0, 0.4833], ["N", 0.1667, 0.1667, 0.4833], ["N", 0.3333, 0.5, 0.4833], ["N", 0.5, 0.8333, 0.4833], ["N", 0.5, 0.3333, 0.4833], ["N", 0.6667, 0.6667, 0.4833], ["N", 0.8333, 1.0, 0.4833], ["N", 0.6667, 0.1667, 0.4833], ["N", 0.8333, 0.5, 0.4833], ["N", 0.0, 0.8333, 0.4833], ["N", 1.0, 0.3333, 0.4833], ["Ga", 0.1667, 0.6667, 0.4408], ["Ga", 0.3333, 1.0, 0.4408], ["Ga", 0.1667, 0.1667, 0.4408], ["Ga", 0.3333, 0.5, 0.4408], ["Ga", 0.5, 0.8333, 0.4408], ["Ga", 0.5, 0.3333, 0.4408], ["Ga", 0.6667, 0.6667, 0.4408], ["Ga", 0.8333, 1.0, 0.4408], ["Ga", 0.6667, 0.1667, 0.4408], ["Ga", 0.8333, 0.5, 0.4408], ["Ga", 0.0, 0.8333, 0.4408], ["Ga", 1.0, 0.3333, 0.4408], ["N", 0.0, 0.5, 0.4269], ["N", 0.1667, 0.8333, 0.4269], ["N", 0.0, 0.0, 0.4269], ["N", 0.1667, 0.3333, 0.4269], ["N", 0.3333, 0.6667, 0.4269], ["N", 0.3333, 0.1667, 0.4269], ["N", 0.5, 0.5, 0.4269], ["N", 0.6667, 0.8333, 0.4269], ["N", 0.5, 0.0, 0.4269], ["N", 0.6667, 0.3333, 0.4269], ["N", 0.8333, 0.6667, 0.4269], ["N", 0.8333, 0.1667, 0.4269], ["Ga", 0.0, 0.5, 0.3843], ["Ga", 0.1667, 0.8333, 0.3843], ["Ga", 0.0, 0.0, 0.3843], ["Ga", 0.1667, 0.3333, 0.3843], ["Ga", 0.3333, 0.6667, 0.3843], ["Ga", 0.3333, 0.1667, 0.3843], ["Ga", 0.5, 0.5, 0.3843], ["Ga", 0.6667, 0.8333, 0.3843], ["Ga", 0.5, 0.0, 0.3843], ["Ga", 0.6667, 0.3333, 0.3843], ["Ga", 0.8333, 0.6667, 0.3843], ["Ga", 0.8333, 0.1667, 0.3843], ["N", 0.1667, 0.6667, 0.3704], ["N", 0.3333, 1.0, 0.3704], ["N", 0.1667, 0.1667, 0.3704], ["N", 0.3333, 0.5, 0.3704], ["N", 0.5, 0.8333, 0.3704], ["N", 0.5, 0.3333, 0.3704], ["N", 0.6667, 0.6667, 0.3704], ["N", 0.8333, 1.0, 0.3704], ["N", 0.6667, 0.1667, 0.3704], ["N", 0.8333, 0.5, 0.3704], ["N", 0.0, 0.8333, 0.3704], ["N", 1.0, 0.3333, 0.3704], ["H", 0.3333, 1.0, 0.3482], ["H", 0.1667, 0.1667, 0.3482], ["H", 0.3333, 0.5, 0.3482], ["H", 0.5, 0.8333, 0.3482], ["H", 0.6667, 0.6667, 0.3482], ["H", 0.6667, 0.1667, 0.3482], ["H", 0.8333, 0.5, 0.3482], ["H", 0.0, 0.8333, 0.3482], ["H", 1.0, 0.3333, 0.3482], ["Ga", 0.0038, 0.5042, 0.0002], ["Ga", 0.1693, 0.8341, 0.0028], ["Ga", 0.0005, 0.9983, 0.9981], ["Ga", 0.1653, 0.3321, 0.0016], ["Ga", 0.3346, 0.6659, 0.0027], ["Ga", 0.3328, 0.1685, 0.0002], ["Ga", 0.4986, 0.5, 0.001], ["Ga", 0.6668, 0.8296, 0.9978], ["Ga", 0.5067, 0.9988, 0.0004], ["Ga", 0.6645, 0.3333, 0.9982], ["Ga", 0.8368, 0.6672, 0.0002], ["Ga", 0.8362, 0.1756, 0.999], ["N", 0.1686, 0.6675, 0.0157], ["N", 0.3394, 0.0031, 0.0132], ["N", 0.1628, 0.1639, 0.0142], ["N", 0.3328, 0.498, 0.0153], ["N", 0.5036, 0.8305, 0.0146], ["N", 0.5001, 0.3344, 0.0138], ["N", 0.6688, 0.6646, 0.014], ["N", 0.8335, 0.003, 0.0111], ["N", 0.6692, 0.1707, 0.0138], ["N", 0.8335, 0.4983, 0.0132], ["N", 0.0018, 0.8356, 0.0146], ["N", 0.0006, 0.3362, 0.0144], ["Ga", 0.1665, 0.6662, 0.0573], ["Ga", 0.3349, 0.001, 0.0562], ["Ga", 0.1656, 0.1657, 0.0563], ["Ga", 0.3334, 0.4995, 0.0571], ["Ga", 0.5012, 0.8331, 0.0566], ["Ga", 0.5006, 0.3337, 0.0562], ["Ga", 0.667, 0.6665, 0.0562], ["Ga", 0.8333, 0.0005, 0.055], ["Ga", 0.6675, 0.1679, 0.0561], ["Ga", 0.8329, 0.4994, 0.0558], ["Ga", 0.9997, 0.8339, 0.0566], ["Ga", 0.9997, 0.3336, 0.0565], ["N", 0.0, 0.5, 0.0704], ["N", 0.1667, 0.8333, 0.0704], ["N", 0.0, 0.0, 0.0704], ["N", 0.1667, 0.3333, 0.0704], ["N", 0.3333, 0.6667, 0.0704], ["N", 0.3333, 0.1667, 0.0704], ["N", 0.5, 0.5, 0.0704], ["N", 0.6667, 0.8333, 0.0704], ["N", 0.5, 0.0, 0.0704], ["N", 0.6667, 0.3333, 0.0704], ["N", 0.8333, 0.6667, 0.0704], ["N", 0.8333, 0.1667, 0.0704], ["Ga", 0.0, 0.5, 0.113], ["Ga", 0.1667, 0.8333, 0.113], ["Ga", 0.0, 0.0, 0.113], ["Ga", 0.1667, 0.3333, 0.113], ["Ga", 0.3333, 0.6667, 0.113], ["Ga", 0.3333, 0.1667, 0.113], ["Ga", 0.5, 0.5, 0.113], ["Ga", 0.6667, 0.8333, 0.113], ["Ga", 0.5, 0.0, 0.113], ["Ga", 0.6667, 0.3333, 0.113], ["Ga", 0.8333, 0.6667, 0.113], ["Ga", 0.8333, 0.1667, 0.113], ["N", 0.1667, 0.6667, 0.1269], ["N", 0.3333, 1.0, 0.1269], ["N", 0.1667, 0.1667, 0.1269], ["N", 0.3333, 0.5, 0.1269], ["N", 0.5, 0.8333, 0.1269], ["N", 0.5, 0.3333, 0.1269], ["N", 0.6667, 0.6667, 0.1269], ["N", 0.8333, 1.0, 0.1269], ["N", 0.6667, 0.1667, 0.1269], ["N", 0.8333, 0.5, 0.1269], ["N", 0.0, 0.8333, 0.1269], ["N", 1.0, 0.3333, 0.1269], ["Ga", 0.1667, 0.6667, 0.1695], ["Ga", 0.3333, 1.0, 0.1695], ["Ga", 0.1667, 0.1667, 0.1695], ["Ga", 0.3333, 0.5, 0.1695], ["Ga", 0.5, 0.8333, 0.1695], ["Ga", 0.5, 0.3333, 0.1695], ["Ga", 0.6667, 0.6667, 0.1695], ["Ga", 0.8333, 1.0, 0.1695], ["Ga", 0.6667, 0.1667, 0.1695], ["Ga", 0.8333, 0.5, 0.1695], ["Ga", 0.0, 0.8333, 0.1695], ["Ga", 1.0, 0.3333, 0.1695], ["N", 0.0, 0.5, 0.1834], ["N", 0.1667, 0.8333, 0.1834], ["N", 0.0, 0.0, 0.1834], ["N", 0.1667, 0.3333, 0.1834], ["N", 0.3333, 0.6667, 0.1834], ["N", 0.3333, 0.1667, 0.1834], ["N", 0.5, 0.5, 0.1834], ["N", 0.6667, 0.8333, 0.1834], ["N", 0.5, 0.0, 0.1834], ["N", 0.6667, 0.3333, 0.1834], ["N", 0.8333, 0.6667, 0.1834], ["N", 0.8333, 0.1667, 0.1834], ["Ga", 0.0, 0.5, 0.2259], ["Ga", 0.1667, 0.8333, 0.2259], ["Ga", 0.0, 0.0, 0.2259], ["Ga", 0.1667, 0.3333, 0.2259], ["Ga", 0.3333, 0.6667, 0.2259], ["Ga", 0.3333, 0.1667, 0.2259], ["Ga", 0.5, 0.5, 0.2259], ["Ga", 0.6667, 0.8333, 0.2259], ["Ga", 0.5, 0.0, 0.2259], ["Ga", 0.6667, 0.3333, 0.2259], ["Ga", 0.8333, 0.6667, 0.2259], ["Ga", 0.8333, 0.1667, 0.2259], ["N", 0.1667, 0.6667, 0.2399], ["N", 0.3333, 1.0, 0.2399], ["N", 0.1667, 0.1667, 0.2399], ["N", 0.3333, 0.5, 0.2399], ["N", 0.5, 0.8333, 0.2399], ["N", 0.5, 0.3333, 0.2399], ["N", 0.6667, 0.6667, 0.2399], ["N", 0.8333, 1.0, 0.2399], ["N", 0.6667, 0.1667, 0.2399], ["N", 0.8333, 0.5, 0.2399], ["N", 0.0, 0.8333, 0.2399], ["N", 1.0, 0.3333, 0.2399], ["H", 0.3333, 1.0, 0.2621], ["H", 0.1667, 0.1667, 0.2621], ["H", 0.3333, 0.5, 0.2621], ["H", 0.5, 0.8333, 0.2621], ["H", 0.6667, 0.6667, 0.2621], ["H", 0.6667, 0.1667, 0.2621], ["H", 0.8333, 0.5, 0.2621], ["H", 0.0, 0.8333, 0.2621], ["H", 1.0, 0.3333, 0.2621], ["O", 0.9804, 0.1863, 0.6937], ["O", 0.451, 0.9863, 0.648], ["O", 0.4897, 0.2422, 0.7799], ["O", 0.274, 0.9968, 0.6938], ["O", 0.3254, 0.1414, 0.7397], ["Ti", 0.7262, 0.3343, 0.6869], ["O", 0.7637, 0.9659, 0.7091], ["O", 0.6523, 0.3297, 0.651], ["O", 0.1272, 0.1987, 0.8509], ["O", 0.1628, 0.3497, 0.9618], ["O", 0.9972, 0.7688, 0.715], ["Ga", 0.7821, 0.4734, 0.8527], ["O", 0.6998, 0.8327, 0.6525], ["O", 0.0972, 0.1329, 0.9067], ["Ti", 0.5578, 0.6311, 0.7343], ["O", 0.6147, 0.0089, 0.7544], ["Ti", 0.3118, 0.8864, 0.6723], ["Ti", 0.6892, 0.0817, 0.9371], ["Ti", 0.6047, 0.6421, 0.9346], ["O", 0.3272, 0.3107, 0.694], ["Ti", 0.1677, 0.3195, 0.6862], ["O", 0.6193, 0.1455, 0.91], ["O", 0.4519, 0.2464, 0.9102], ["O", 0.9858, 0.2874, 0.8977], ["O", 0.9843, 0.0148, 0.6497], ["O", 0.8302, 0.651, 0.8606], ["O", 0.2933, 0.9946, 0.8126], ["O", 0.2163, 0.484, 0.7029], ["Ti", 0.224, 0.8707, 0.8902], ["Ti", 0.673, 0.6663, 0.6702], ["O", 0.0709, 0.0559, 0.7232], ["O", 0.8948, 0.1205, 0.8159], ["Ti", 0.3565, 0.6709, 0.8842], ["Ti", 0.0441, 0.1009, 0.8193], ["O", 0.4625, 0.6364, 0.9124], ["O", 0.6943, 0.1714, 0.7028], ["Ti", 0.9661, 0.382, 0.9306], ["O", 0.3977, 0.9892, 0.865], ["O", 0.3407, 0.679, 0.6509], ["Ga", 0.5764, 0.1419, 0.8715], ["O", 0.8612, 0.5047, 0.701], ["O", 0.8279, 0.6661, 0.6528], ["O", 0.8022, 0.2941, 0.7911], ["Ti", 0.6409, 0.355, 0.9203], ["Ti", 0.4547, 0.3198, 0.6688], ["O", 0.8731, 0.6783, 0.9608], ["O", 0.698, 0.1117, 0.8475], ["O", 0.6782, 0.8342, 0.8055], ["O", 0.8859, 0.9706, 0.7654], ["O", 0.6409, 0.3301, 0.8713], ["Ti", 0.6684, 0.922, 0.843], ["Ti", 0.3405, 0.6573, 0.6891], ["Ga", 0.9328, 0.0057, 0.9233], ["Ti", 0.6119, 0.9921, 0.7164], ["O", 0.0342, 0.5246, 0.9604], ["Ti", 0.8321, 0.8242, 0.7876], ["O", 0.1772, 0.1473, 0.7897], ["O", 0.0017, 0.5538, 0.7564], ["O", 0.0024, 0.9695, 0.958], ["Ga", 0.0951, 0.7207, 0.7767], ["O", 0.9532, 0.9012, 0.8199], ["O", 0.4487, 0.4485, 0.7449], ["Ga", 0.5603, 0.862, 0.7802], ["O", 0.4717, 0.5102, 0.9605], ["O", 0.2311, 0.7196, 0.86], ["Ga", 0.9887, 0.3952, 0.7727], ["O", 0.2198, 0.9839, 0.9171], ["O", 0.1663, 0.8145, 0.9629], ["O", 0.8018, 0.1315, 0.6477], ["Ga", 0.1247, 0.5449, 0.8372], ["Ti", 0.1436, 0.3027, 0.8844], ["Ti", 0.1985, 0.6872, 0.9403], ["O", 0.9842, 0.2572, 0.75], ["O", 0.7671, 0.9944, 0.9195], ["Ti", 0.9219, 0.8291, 0.8655], ["O", 0.5602, 0.9847, 0.9637], ["Ti", 0.3283, 0.8704, 0.8308], ["O", 0.1785, 0.7054, 0.8091], ["O", 0.1989, 0.9005, 0.7597], ["O", 0.7155, 0.6867, 0.7575], ["Ti", 0.4827, 0.3096, 0.74], ["O", 0.8419, 0.4117, 0.9157], ["O", 0.1409, 0.8086, 0.6494], ["O", 0.5078, 0.6541, 0.6953], ["O", 0.6648, 0.5321, 0.9183], ["O", 0.9847, 0.5135, 0.6508], ["O", 0.2952, 0.3641, 0.9107], ["O", 0.5613, 0.3156, 0.7021], ["O", 0.5291, 0.501, 0.6502], ["Ti", 0.6816, 0.3603, 0.7867], ["O", 0.7143, 0.4737, 0.815], ["Ti", 0.2998, 0.4819, 0.9407], ["O", 0.182, 0.6999, 0.6926], ["Ti", 0.9347, 0.0951, 0.7338], ["O", 0.8007, 0.9108, 0.8612], ["O", 0.1782, 0.5266, 0.9179], ["Ti", 0.8452, 0.6284, 0.7376], ["O", 0.9119, 0.8387, 0.9073], ["O", 0.6979, 0.4354, 0.75], ["O", 0.3236, 0.6553, 0.9626], ["O", 0.9276, 0.4352, 0.8478], ["O", 0.3089, 0.1852, 0.9619], ["Ga", 0.8704, 0.2652, 0.8277], ["Ti", 0.0089, 0.8046, 0.9394], ["O", 0.2343, 0.4955, 0.8632], ["Ti", 0.0119, 0.6475, 0.6759], ["O", 0.3475, 0.1829, 0.6461], ["Ti", 0.8564, 0.0349, 0.6689], ["O", 0.6813, 0.7841, 0.9599], ["O", 0.4807, 0.8946, 0.8116], ["O", 0.3337, 0.7939, 0.9107], ["O", 0.4874, 0.723, 0.7531], ["O", 0.1753, 0.3477, 0.6488], ["O", 0.5104, 0.7936, 0.8627], ["O", 0.6411, 0.3224, 0.9587], ["O", 0.1064, 0.8812, 0.8632], ["O", 0.8502, 0.2217, 0.9579], ["Ti", 0.2942, 0.0877, 0.7809], ["O", 0.9289, 0.7251, 0.7736], ["Ti", 0.1528, 0.9518, 0.7237], ["Ti", 0.2818, 0.1764, 0.9244], ["O", 0.4401, 0.861, 0.7001], ["O", 0.0742, 0.716, 0.9132], ["O", 0.0709, 0.4059, 0.808], ["O", 0.7152, 0.6371, 0.7068]]}, "definitions": "The barrier for holes is the channel's valence edge less the insulator's, and that for electrons is the insulator's conduction edge less the channel's. By our own rule, the glass's valence edge passes over one filled level for every 20 anions, which in oxides usually puts it 0.2 to 0.7 eV under the highest, and with nitrogen can put it further. Its conduction edge passes over up to as many empty levels that are spread over fewer than ten atoms.", "run_times": ["r²SCAN and HSE06 on the channel's crystal (4 atoms): 11 s on 16 vCPUs (Intel Xeon).", "melt, quench and vibrations of the glass with PET-MAD, 6 runs (116 atoms): 2,723 to 2,980 s each on 4 vCPUs (AMD EPYC).", "r²SCAN relaxation of the glass in the DFT code, 6 runs (116 atoms): 163 to 1,344 s each on 16 vCPUs (AMD EPYC).", "levels of the glass in the DFT code, once with HSE06 and twice with dielectric-dependent PBE0, 6 runs (116 atoms): 419 to 991 s each on 16 vCPUs (AMD EPYC, Intel Xeon).", "melt and quench of the insulator on the channel with PET-MAD, 10 runs (293 atoms): 1,425 to 4,630 s each on 16 vCPUs (AMD EPYC).", "r²SCAN relaxation of the stack in the DFT code, 10 runs (383 atoms): 348 to 1,400 s each on 16 vCPUs (AMD EPYC, Intel Xeon)."]}